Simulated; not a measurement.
{"formula": "CsYCdF6", "space_group": "Imma", "property": "spin–orbit splittings at the band edges", "method": {"name": "r²SCAN with spin–orbit coupling", "program": "dft", "known_error": "In our tests on 11 semiconductors with no atom heavier than tellurium, r²SCAN's split-off energies were typically 5% under the measured ones (in Carrier and Wei, arXiv:cond-mat/0403409), while its gaps are usually too narrow, and its spin splittings have had only one test against measurement (Sakano et al., arXiv:1205.3005)."}, "notes": ["The bands, and so the gap, were made self-consistent with spin–orbit coupling, with no atom moved.", "The crystal has an inversion, which with time reversal keeps every level twofold, so no band's spins are split.", "Coordinates of k are in the reciprocal axes of the conventional cell.", "The remaining notes are on the crystal's structure and ground state.", "The gap of a halide in r²SCAN is typically 25 to 35% too narrow, by our tests."], "values": {"r²SCAN_gap_without_the_coupling_eV": 5.13, "r²SCAN_gap_with_the_coupling_eV": 5.12, "valence_top_at": "zone-boundary point k = (0, 0, 1)", "conduction_bottom_at": "Γ", "valence_spin_splitting_meV": 0, "valence_spin_splitting_coefficient_α_eV_Å": 0, "conduction_spin_splitting_meV": 0, "conduction_spin_splitting_coefficient_α_eV_Å": 0}, "structure": {"cell": {"a": 7.938, "b": 8.24, "c": 11.685}, "sites": [["Cs", "4e", 0, 0.25, 0.5712], ["Y", "4a", 0, 0, 0], ["Cd", "4c", 0.25, 0.25, 0.25], ["F", "4e", 0, 0.25, 0.3231], ["F", "4e", 0, 0.25, 0.9366], ["F", "16j", 0.2012, 0.0574, 0.1174]], "relaxed_in": "r²SCAN", "starting_structure": "a calculated one from the Alexandria database"}, "ground_state": {"method": "r²SCAN", "program": "dft", "energy_above_hull_meV_per_atom": 92, "magnetic_order": "none"}, "notes_on_the_results": {"notes": ["Without the coupling, neither edge is a threefold level that lies clear of the other bands, so no split-off energy is given."]}, "run_times": {"this_property": ["r²SCAN+SOC single point with band energies (18 atoms, 3×3×3 k-mesh, with a search for the band edges over many further k-points): 19 s on 16 vCPUs (Intel Xeon)."]}}